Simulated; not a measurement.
{"material": "amorphous Si₀.₇Y₀.₃O₁.₈₅ on GaN", "family": "amorphous insulators on GaN and silicon carbide", "design": {"channel": "GaN", "host": "Si", "guest": "Y", "share": 0.3, "nitrogen": 0}, "what": "one periodic stack of amorphous Si₀.₇Y₀.₃O₁.₈₅ and GaN(0001), with two interfaces", "formula": "Ga120Y12H18N120O83Si28", "method": "Quenched from the melt with the learned potential PET-MAD, and partly relaxed in r²SCAN with the channel's inner planes held. The barriers use this stack's line-up, HSE06 edges for the channel, and dielectric-dependent PBE0 edges for the vibrating glass. The channel is two mirrored halves, whose backs are capped with hydrogen and face each other across a gap.", "check_against_measurements": {"summary": "Barriers for holes were compared with 18 photoemission values from three groups, mostly of simple oxides on GaN. A change of insulator within one group's values was 0.63 eV off, against 1.03 eV for predicting no change, but among the metal oxides alone it was hardly better than predicting no change. Barriers for electrons failed the same check (1.6 eV off, no better than no change), and oxynitrides, the interface's own dipole and the other properties are unchecked.", "properties": {"barrier for holes": {"bar": "missed, with an error in a change of 0.63 eV, where 0.5 was allowed and predicting no change gives 1.03", "least_change_taken_as_resolved": "0.65 eV"}}, "failed": {"barrier for electrons": "an error in a change of 1.63 eV, against a bar of 0.50 and 1.60 for predicting no change"}}, "caveats": ["The hybrid's gaps of these glasses can miss those of real films by about 2 eV either way. Silica's is 9.9 eV against a measured 8.9 (Afanas'ev and Stesmans, 2000), and MgO's barriers on GaN are 2.3 eV for holes and 0.1 for electrons, against a measured 1.2 and 2.8 (Supardan and colleagues, 2019)."], "caution": "Some of these results are doubtful; see the notes after them.", "against_photoemission": "This very pair wasn't compared. In the check's SiO₂ on GaN, the barrier for holes is within 0.1 eV of the median of 2 series of measurements (whose values span 1.2 eV). This design may miss by another amount.", "quench_ps": 13.8, "barriers_ev": {"electrons": 2.995, "holes": 1.665}, "r2scan_gap_at_one_k_point_ev": 2.083, "largest_force_left_ev_angstrom": 0.042, "structure_from_learned_potential": {"lattice_angstrom": [[9.567, 5.524, 0.0], [-9.567, 5.524, 0.0], [0.0, 0.0, 46.63]], "sites_fractional": [["Ga", 0.9975, 0.4995, 0.6025], ["Ga", 0.1645, 0.8299, 0.5978], ["Ga", 0.996, 0.9987, 0.5983], ["Ga", 0.1742, 0.3372, 0.6052], ["Ga", 0.3345, 0.6738, 0.6017], ["Ga", 0.3274, 0.1597, 0.6049], ["Ga", 0.5014, 0.508, 0.6042], ["Ga", 0.6712, 0.8413, 0.6029], ["Ga", 0.4983, 0.0014, 0.6003], ["Ga", 0.6699, 0.3296, 0.6027], ["Ga", 0.8368, 0.6675, 0.6004], ["Ga", 0.8391, 0.1709, 0.5996], ["N", 0.1636, 0.6636, 0.5871], ["N", 0.3293, 0.9997, 0.5872], ["N", 0.1678, 0.1697, 0.589], ["N", 0.3348, 0.505, 0.5889], ["N", 0.5044, 0.8371, 0.588], ["N", 0.4973, 0.3325, 0.5922], ["N", 0.6689, 0.6711, 0.5895], ["N", 0.8329, 0.0011, 0.5861], ["N", 0.6693, 0.1656, 0.5865], ["N", 0.8312, 0.4972, 0.5877], ["N", 0.9996, 0.8327, 0.5854], ["N", 0.0091, 0.3397, 0.5892], ["Ga", 0.1661, 0.6655, 0.5456], ["Ga", 0.3329, 0.0008, 0.5456], ["Ga", 0.1677, 0.1682, 0.5467], ["Ga", 0.3332, 0.5004, 0.5469], ["Ga", 0.5011, 0.8339, 0.5462], ["Ga", 0.4995, 0.3331, 0.5478], ["Ga", 0.6667, 0.6675, 0.5468], ["Ga", 0.8325, 0.9996, 0.5451], ["Ga", 0.6672, 0.1667, 0.5456], ["Ga", 0.8332, 0.4992, 0.5461], ["Ga", 0.9996, 0.8329, 0.5446], ["Ga", 0.0025, 0.335, 0.5467], ["N", 0.0, 0.5, 0.5323], ["N", 0.1667, 0.8333, 0.5323], ["N", 0.0, 0.0, 0.5323], ["N", 0.1667, 0.3333, 0.5323], ["N", 0.3333, 0.6667, 0.5323], ["N", 0.3333, 0.1667, 0.5323], ["N", 0.5, 0.5, 0.5323], ["N", 0.6667, 0.8333, 0.5323], ["N", 0.5, 0.0, 0.5323], ["N", 0.6667, 0.3333, 0.5323], ["N", 0.8333, 0.6667, 0.5323], ["N", 0.8333, 0.1667, 0.5323], ["Ga", 0.0, 0.5, 0.4903], ["Ga", 0.1667, 0.8333, 0.4903], ["Ga", 0.0, 0.0, 0.4903], ["Ga", 0.1667, 0.3333, 0.4903], ["Ga", 0.3333, 0.6667, 0.4903], ["Ga", 0.3333, 0.1667, 0.4903], ["Ga", 0.5, 0.5, 0.4903], ["Ga", 0.6667, 0.8333, 0.4903], ["Ga", 0.5, 0.0, 0.4903], ["Ga", 0.6667, 0.3333, 0.4903], ["Ga", 0.8333, 0.6667, 0.4903], ["Ga", 0.8333, 0.1667, 0.4903], ["N", 0.1667, 0.6667, 0.4766], ["N", 0.3333, 1.0, 0.4766], ["N", 0.1667, 0.1667, 0.4766], ["N", 0.3333, 0.5, 0.4766], ["N", 0.5, 0.8333, 0.4766], ["N", 0.5, 0.3333, 0.4766], ["N", 0.6667, 0.6667, 0.4766], ["N", 0.8333, 1.0, 0.4766], ["N", 0.6667, 0.1667, 0.4766], ["N", 0.8333, 0.5, 0.4766], ["N", 0.0, 0.8333, 0.4766], ["N", 1.0, 0.3333, 0.4766], ["Ga", 0.1667, 0.6667, 0.4346], ["Ga", 0.3333, 1.0, 0.4346], ["Ga", 0.1667, 0.1667, 0.4346], ["Ga", 0.3333, 0.5, 0.4346], ["Ga", 0.5, 0.8333, 0.4346], ["Ga", 0.5, 0.3333, 0.4346], ["Ga", 0.6667, 0.6667, 0.4346], ["Ga", 0.8333, 1.0, 0.4346], ["Ga", 0.6667, 0.1667, 0.4346], ["Ga", 0.8333, 0.5, 0.4346], ["Ga", 0.0, 0.8333, 0.4346], ["Ga", 1.0, 0.3333, 0.4346], ["N", 0.0, 0.5, 0.4209], ["N", 0.1667, 0.8333, 0.4209], ["N", 0.0, 0.0, 0.4209], ["N", 0.1667, 0.3333, 0.4209], ["N", 0.3333, 0.6667, 0.4209], ["N", 0.3333, 0.1667, 0.4209], ["N", 0.5, 0.5, 0.4209], ["N", 0.6667, 0.8333, 0.4209], ["N", 0.5, 0.0, 0.4209], ["N", 0.6667, 0.3333, 0.4209], ["N", 0.8333, 0.6667, 0.4209], ["N", 0.8333, 0.1667, 0.4209], ["Ga", 0.0, 0.5, 0.3789], ["Ga", 0.1667, 0.8333, 0.3789], ["Ga", 0.0, 0.0, 0.3789], ["Ga", 0.1667, 0.3333, 0.3789], ["Ga", 0.3333, 0.6667, 0.3789], ["Ga", 0.3333, 0.1667, 0.3789], ["Ga", 0.5, 0.5, 0.3789], ["Ga", 0.6667, 0.8333, 0.3789], ["Ga", 0.5, 0.0, 0.3789], ["Ga", 0.6667, 0.3333, 0.3789], ["Ga", 0.8333, 0.6667, 0.3789], ["Ga", 0.8333, 0.1667, 0.3789], ["N", 0.1667, 0.6667, 0.3652], ["N", 0.3333, 1.0, 0.3652], ["N", 0.1667, 0.1667, 0.3652], ["N", 0.3333, 0.5, 0.3652], ["N", 0.5, 0.8333, 0.3652], ["N", 0.5, 0.3333, 0.3652], ["N", 0.6667, 0.6667, 0.3652], ["N", 0.8333, 1.0, 0.3652], ["N", 0.6667, 0.1667, 0.3652], ["N", 0.8333, 0.5, 0.3652], ["N", 0.0, 0.8333, 0.3652], ["N", 1.0, 0.3333, 0.3652], ["H", 0.3333, 1.0, 0.3433], ["H", 0.1667, 0.1667, 0.3433], ["H", 0.3333, 0.5, 0.3433], ["H", 0.5, 0.8333, 0.3433], ["H", 0.6667, 0.6667, 0.3433], ["H", 0.6667, 0.1667, 0.3433], ["H", 0.8333, 0.5, 0.3433], ["H", 0.0, 0.8333, 0.3433], ["H", 1.0, 0.3333, 0.3433], ["Ga", 0.0049, 0.5022, 0.0012], ["Ga", 0.171, 0.8359, 0.001], ["Ga", 0.9958, 0.9992, 0.007], ["Ga", 0.167, 0.3346, 0.0009], ["Ga", 0.3397, 0.6699, 0.0021], ["Ga", 0.3288, 0.1685, 0.0009], ["Ga", 0.5005, 0.4947, 0.9974], ["Ga", 0.6761, 0.8367, 0.9989], ["Ga", 0.5033, 0.0078, 0.9984], ["Ga", 0.6678, 0.3323, 0.001], ["Ga", 0.8386, 0.6675, 0.9959], ["Ga", 0.8299, 0.1654, 0.0011], ["N", 0.1696, 0.6684, 0.015], ["N", 0.3332, 0.0032, 0.0136], ["N", 0.161, 0.1666, 0.0155], ["N", 0.3393, 0.4995, 0.014], ["N", 0.5084, 0.8406, 0.0121], ["N", 0.5, 0.3325, 0.0139], ["N", 0.6692, 0.6629, 0.0107], ["N", 0.8331, 0.0019, 0.0163], ["N", 0.6665, 0.1676, 0.0152], ["N", 0.8374, 0.5037, 0.0124], ["N", 0.9984, 0.832, 0.0132], ["N", 0.9969, 0.3333, 0.0141], ["Ga", 0.1669, 0.6665, 0.0563], ["Ga", 0.3341, 0.0008, 0.0555], ["Ga", 0.1671, 0.1679, 0.057], ["Ga", 0.3351, 0.4998, 0.0556], ["Ga", 0.5021, 0.8356, 0.0549], ["Ga", 0.5003, 0.3339, 0.0555], ["Ga", 0.6669, 0.6654, 0.0542], ["Ga", 0.832, 0.0004, 0.0572], ["Ga", 0.6662, 0.1665, 0.056], ["Ga", 0.8338, 0.5007, 0.0551], ["Ga", 0.9992, 0.8311, 0.056], ["Ga", 0.9991, 0.333, 0.0558], ["N", 0.0, 0.5, 0.0694], ["N", 0.1667, 0.8333, 0.0694], ["N", 0.0, 0.0, 0.0694], ["N", 0.1667, 0.3333, 0.0694], ["N", 0.3333, 0.6667, 0.0694], ["N", 0.3333, 0.1667, 0.0694], ["N", 0.5, 0.5, 0.0694], ["N", 0.6667, 0.8333, 0.0694], ["N", 0.5, 0.0, 0.0694], ["N", 0.6667, 0.3333, 0.0694], ["N", 0.8333, 0.6667, 0.0694], ["N", 0.8333, 0.1667, 0.0694], ["Ga", 0.0, 0.5, 0.1114], ["Ga", 0.1667, 0.8333, 0.1114], ["Ga", 0.0, 0.0, 0.1114], ["Ga", 0.1667, 0.3333, 0.1114], ["Ga", 0.3333, 0.6667, 0.1114], ["Ga", 0.3333, 0.1667, 0.1114], ["Ga", 0.5, 0.5, 0.1114], ["Ga", 0.6667, 0.8333, 0.1114], ["Ga", 0.5, 0.0, 0.1114], ["Ga", 0.6667, 0.3333, 0.1114], ["Ga", 0.8333, 0.6667, 0.1114], ["Ga", 0.8333, 0.1667, 0.1114], ["N", 0.1667, 0.6667, 0.1251], ["N", 0.3333, 1.0, 0.1251], ["N", 0.1667, 0.1667, 0.1251], ["N", 0.3333, 0.5, 0.1251], ["N", 0.5, 0.8333, 0.1251], ["N", 0.5, 0.3333, 0.1251], ["N", 0.6667, 0.6667, 0.1251], ["N", 0.8333, 1.0, 0.1251], ["N", 0.6667, 0.1667, 0.1251], ["N", 0.8333, 0.5, 0.1251], ["N", 0.0, 0.8333, 0.1251], ["N", 1.0, 0.3333, 0.1251], ["Ga", 0.1667, 0.6667, 0.1671], ["Ga", 0.3333, 1.0, 0.1671], ["Ga", 0.1667, 0.1667, 0.1671], ["Ga", 0.3333, 0.5, 0.1671], ["Ga", 0.5, 0.8333, 0.1671], ["Ga", 0.5, 0.3333, 0.1671], ["Ga", 0.6667, 0.6667, 0.1671], ["Ga", 0.8333, 1.0, 0.1671], ["Ga", 0.6667, 0.1667, 0.1671], ["Ga", 0.8333, 0.5, 0.1671], ["Ga", 0.0, 0.8333, 0.1671], ["Ga", 1.0, 0.3333, 0.1671], ["N", 0.0, 0.5, 0.1808], ["N", 0.1667, 0.8333, 0.1808], ["N", 0.0, 0.0, 0.1808], ["N", 0.1667, 0.3333, 0.1808], ["N", 0.3333, 0.6667, 0.1808], ["N", 0.3333, 0.1667, 0.1808], ["N", 0.5, 0.5, 0.1808], ["N", 0.6667, 0.8333, 0.1808], ["N", 0.5, 0.0, 0.1808], ["N", 0.6667, 0.3333, 0.1808], ["N", 0.8333, 0.6667, 0.1808], ["N", 0.8333, 0.1667, 0.1808], ["Ga", 0.0, 0.5, 0.2228], ["Ga", 0.1667, 0.8333, 0.2228], ["Ga", 0.0, 0.0, 0.2228], ["Ga", 0.1667, 0.3333, 0.2228], ["Ga", 0.3333, 0.6667, 0.2228], ["Ga", 0.3333, 0.1667, 0.2228], ["Ga", 0.5, 0.5, 0.2228], ["Ga", 0.6667, 0.8333, 0.2228], ["Ga", 0.5, 0.0, 0.2228], ["Ga", 0.6667, 0.3333, 0.2228], ["Ga", 0.8333, 0.6667, 0.2228], ["Ga", 0.8333, 0.1667, 0.2228], ["N", 0.1667, 0.6667, 0.2365], ["N", 0.3333, 1.0, 0.2365], ["N", 0.1667, 0.1667, 0.2365], ["N", 0.3333, 0.5, 0.2365], ["N", 0.5, 0.8333, 0.2365], ["N", 0.5, 0.3333, 0.2365], ["N", 0.6667, 0.6667, 0.2365], ["N", 0.8333, 1.0, 0.2365], ["N", 0.6667, 0.1667, 0.2365], ["N", 0.8333, 0.5, 0.2365], ["N", 0.0, 0.8333, 0.2365], ["N", 1.0, 0.3333, 0.2365], ["H", 0.3333, 1.0, 0.2584], ["H", 0.1667, 0.1667, 0.2584], ["H", 0.3333, 0.5, 0.2584], ["H", 0.5, 0.8333, 0.2584], ["H", 0.6667, 0.6667, 0.2584], ["H", 0.6667, 0.1667, 0.2584], ["H", 0.8333, 0.5, 0.2584], ["H", 0.0, 0.8333, 0.2584], ["H", 1.0, 0.3333, 0.2584], ["O", 0.6745, 0.0804, 0.6735], ["O", 0.0926, 0.8811, 0.7685], ["O", 0.379, 0.116, 0.7759], ["Si", 0.0015, 0.6637, 0.656], ["O", 0.2237, 0.5144, 0.9172], ["O", 0.3751, 0.167, 0.8388], ["Y", 0.2164, 0.1749, 0.697], ["Si", 0.3911, 0.3157, 0.9422], ["O", 0.9978, 0.5248, 0.6425], ["Si", 0.5956, 0.1583, 0.657], ["Y", 0.0554, 0.7904, 0.7224], ["O", 0.1522, 0.8222, 0.9624], ["Si", 0.9301, 0.0083, 0.8946], ["Si", 0.6753, 0.7314, 0.7324], ["O", 0.1492, 0.3736, 0.964], ["O", 0.5343, 0.577, 0.7381], ["O", 0.6055, 0.7296, 0.8454], ["Si", 0.1959, 0.5295, 0.849], ["Y", 0.6905, 0.8559, 0.8029], ["Si", 0.6632, 0.6217, 0.8371], ["O", 0.0807, 0.9378, 0.6841], ["O", 0.8039, 0.2755, 0.8687], ["O", 0.7885, 0.3429, 0.7052], ["Si", 0.5357, 0.3058, 0.8386], ["O", 0.4899, 0.8503, 0.7999], ["Si", 0.326, 0.7361, 0.7996], ["O", 0.7867, 0.1172, 0.9639], ["O", 0.5598, 0.1497, 0.7335], ["O", 0.3361, 0.7355, 0.6377], ["O", 0.935, 0.0687, 0.9264], ["O", 0.5279, 0.2053, 0.6827], ["Y", 0.5656, 0.8349, 0.882], ["O", 0.0512, 0.5458, 0.9578], ["Si", 0.0672, 0.5477, 0.7698], ["O", 0.7353, 0.6905, 0.8069], ["O", 0.9947, 0.3853, 0.7802], ["O", 0.8544, 0.1662, 0.8197], ["O", 0.3028, 0.5702, 0.6795], ["O", 0.8281, 0.7488, 0.726], ["O", 0.9225, 0.6518, 0.6866], ["O", 0.6533, 0.1865, 0.914], ["O", 0.8026, 0.0977, 0.7331], ["O", 0.4495, 0.2177, 0.9273], ["O", 0.6654, 0.3229, 0.9623], ["O", 0.3103, 0.6424, 0.8276], ["Y", 0.3091, 0.1219, 0.8831], ["Y", 0.0012, 0.4508, 0.6951], ["Si", 0.4621, 0.4262, 0.7235], ["O", 0.7002, 0.2996, 0.6399], ["O", 0.7653, 0.626, 0.8631], ["O", 0.5047, 0.4659, 0.9564], ["Y", 0.9869, 0.7994, 0.8663], ["O", 0.5677, 0.2908, 0.8732], ["Si", 0.0905, 0.7988, 0.7972], ["O", 0.6618, 0.9323, 0.9202], ["O", 0.8745, 0.0246, 0.6847], ["O", 0.3246, 0.3406, 0.9121], ["O", 0.6213, 0.0152, 0.8476], ["O", 0.1274, 0.8218, 0.6392], ["O", 0.5417, 0.4543, 0.8345], ["O", 0.6414, 0.782, 0.702], ["Si", 0.0074, 0.2894, 0.8057], ["Si", 0.9342, 0.1253, 0.7152], ["O", 0.0765, 0.7038, 0.9121], ["O", 0.7086, 0.8864, 0.6428], ["Si", 0.7104, 0.3133, 0.8903], ["O", 0.8504, 0.0562, 0.8711], ["O", 0.2847, 0.2139, 0.9659], ["O", 0.0419, 0.0791, 0.7294], ["O", 0.0361, 0.8495, 0.8236], ["Si", 0.3108, 0.7223, 0.6717], ["O", 0.3641, 0.7832, 0.8973], ["Y", 0.582, 0.9402, 0.7222], ["O", 0.0812, 0.0401, 0.8822], ["Y", 0.1795, 0.1228, 0.7675], ["O", 0.7746, 0.4623, 0.9055], ["O", 0.4895, 0.0459, 0.9608], ["O", 0.3259, 0.6561, 0.9636], ["Y", 0.8129, 0.787, 0.6751], ["O", 0.0874, 0.2114, 0.7951], ["O", 0.847, 0.8363, 0.8971], ["Si", 0.2131, 0.7506, 0.8892], ["O", 0.1494, 0.6879, 0.6804], ["O", 0.2307, 0.3544, 0.6443], ["O", 0.8641, 0.6704, 0.6392], ["O", 0.5887, 0.394, 0.7224], ["O", 0.0416, 0.5738, 0.7369], ["Si", 0.3969, 0.0503, 0.7456], ["O", 0.6642, 0.8281, 0.7572], ["Si", 0.7823, 0.9969, 0.9435], ["Y", 0.4726, 0.0486, 0.8097], ["O", 0.2213, 0.8934, 0.8768], ["O", 0.4783, 0.0422, 0.637], ["O", 0.8799, 0.6572, 0.9551], ["O", 0.0143, 0.6307, 0.7912], ["O", 0.6231, 0.2634, 0.8182], ["O", 0.271, 0.0365, 0.7251], ["O", 0.2381, 0.6253, 0.7748], ["Si", 0.037, 0.6856, 0.9462], ["O", 0.8812, 0.1683, 0.6375], ["O", 0.2809, 0.4732, 0.8682], ["O", 0.9861, 0.9613, 0.6371], ["O", 0.0455, 0.2795, 0.7025], ["O", 0.1351, 0.6178, 0.8666], ["O", 0.2624, 0.1068, 0.6444], ["Si", 0.7831, 0.1364, 0.8521], ["O", 0.4053, 0.9131, 0.7523], ["O", 0.765, 0.8652, 0.9638], ["O", 0.0745, 0.3953, 0.8331], ["O", 0.4149, 0.8451, 0.6917], ["O", 0.3221, 0.3031, 0.7382], ["O", 0.2541, 0.8349, 0.8068], ["Si", 0.1929, 0.5221, 0.9504], ["Si", 0.3409, 0.4923, 0.9003], ["Si", 0.1209, 0.9615, 0.6504], ["O", 0.4986, 0.5567, 0.6426], ["Si", 0.7847, 0.0415, 0.6581], ["O", 0.3985, 0.4062, 0.6898], ["Y", 0.7105, 0.6141, 0.9133], ["Si", 0.5724, 0.1876, 0.9428], ["O", 0.5056, 0.6065, 0.9025], ["Si", 0.6278, 0.2813, 0.7106], ["Si", 0.3593, 0.4793, 0.6623]]}, "structure_after_r2scan": {"lattice_angstrom": [[9.567, 5.524, 0.0], [-9.567, 5.524, 0.0], [0.0, 0.0, 46.63]], "sites_fractional": [["Ga", 0.9973, 0.5004, 0.6025], ["Ga", 0.1642, 0.8307, 0.5978], ["Ga", 0.9958, 0.9994, 0.5983], ["Ga", 0.1732, 0.338, 0.6046], ["Ga", 0.3345, 0.6752, 0.6024], ["Ga", 0.3269, 0.161, 0.6046], ["Ga", 0.4999, 0.5087, 0.6042], ["Ga", 0.6708, 0.8417, 0.603], ["Ga", 0.4978, 0.0018, 0.6004], ["Ga", 0.6694, 0.3301, 0.6025], ["Ga", 0.8361, 0.668, 0.6003], ["Ga", 0.8382, 0.1711, 0.5996], ["N", 0.164, 0.6648, 0.5873], ["N", 0.3291, 0.0005, 0.5872], ["N", 0.1672, 0.1703, 0.5888], ["N", 0.3343, 0.5066, 0.5888], ["N", 0.5039, 0.8374, 0.5882], ["N", 0.4971, 0.3338, 0.5921], ["N", 0.6682, 0.6716, 0.5895], ["N", 0.8327, 0.0015, 0.5862], ["N", 0.6686, 0.1659, 0.5865], ["N", 0.8311, 0.4979, 0.5876], ["N", 0.9995, 0.8336, 0.5854], ["N", 0.0078, 0.3401, 0.589], ["Ga", 0.1663, 0.6655, 0.5458], ["Ga", 0.333, 0.0009, 0.5457], ["Ga", 0.1676, 0.1683, 0.5466], ["Ga", 0.3331, 0.5008, 0.5469], ["Ga", 0.501, 0.8339, 0.5464], ["Ga", 0.4994, 0.3333, 0.5478], ["Ga", 0.6666, 0.6676, 0.5469], ["Ga", 0.8324, 0.9996, 0.5452], ["Ga", 0.6671, 0.1666, 0.5456], ["Ga", 0.8332, 0.4993, 0.5461], ["Ga", 0.9996, 0.833, 0.5447], ["Ga", 0.0023, 0.3351, 0.5467], ["N", 0.0, 0.5, 0.5323], ["N", 0.1667, 0.8333, 0.5323], ["N", 0.0, 0.0, 0.5323], ["N", 0.1667, 0.3333, 0.5323], ["N", 0.3333, 0.6667, 0.5323], ["N", 0.3333, 0.1667, 0.5323], ["N", 0.5, 0.5, 0.5323], ["N", 0.6667, 0.8333, 0.5323], ["N", 0.5, 0.0, 0.5323], ["N", 0.6667, 0.3333, 0.5323], ["N", 0.8333, 0.6667, 0.5323], ["N", 0.8333, 0.1667, 0.5323], ["Ga", 0.0, 0.5, 0.4903], ["Ga", 0.1667, 0.8333, 0.4903], ["Ga", 0.0, 0.0, 0.4903], ["Ga", 0.1667, 0.3333, 0.4903], ["Ga", 0.3333, 0.6667, 0.4903], ["Ga", 0.3333, 0.1667, 0.4903], ["Ga", 0.5, 0.5, 0.4903], ["Ga", 0.6667, 0.8333, 0.4903], ["Ga", 0.5, 0.0, 0.4903], ["Ga", 0.6667, 0.3333, 0.4903], ["Ga", 0.8333, 0.6667, 0.4903], ["Ga", 0.8333, 0.1667, 0.4903], ["N", 0.1667, 0.6667, 0.4766], ["N", 0.3333, 1.0, 0.4766], ["N", 0.1667, 0.1667, 0.4766], ["N", 0.3333, 0.5, 0.4766], ["N", 0.5, 0.8333, 0.4766], ["N", 0.5, 0.3333, 0.4766], ["N", 0.6667, 0.6667, 0.4766], ["N", 0.8333, 1.0, 0.4766], ["N", 0.6667, 0.1667, 0.4766], ["N", 0.8333, 0.5, 0.4766], ["N", 0.0, 0.8333, 0.4766], ["N", 1.0, 0.3333, 0.4766], ["Ga", 0.1667, 0.6667, 0.4346], ["Ga", 0.3333, 1.0, 0.4346], ["Ga", 0.1667, 0.1667, 0.4346], ["Ga", 0.3333, 0.5, 0.4346], ["Ga", 0.5, 0.8333, 0.4346], ["Ga", 0.5, 0.3333, 0.4346], ["Ga", 0.6667, 0.6667, 0.4346], ["Ga", 0.8333, 1.0, 0.4346], ["Ga", 0.6667, 0.1667, 0.4346], ["Ga", 0.8333, 0.5, 0.4346], ["Ga", 0.0, 0.8333, 0.4346], ["Ga", 1.0, 0.3333, 0.4346], ["N", 0.0, 0.5, 0.4209], ["N", 0.1667, 0.8333, 0.4209], ["N", 0.0, 0.0, 0.4209], ["N", 0.1667, 0.3333, 0.4209], ["N", 0.3333, 0.6667, 0.4209], ["N", 0.3333, 0.1667, 0.4209], ["N", 0.5, 0.5, 0.4209], ["N", 0.6667, 0.8333, 0.4209], ["N", 0.5, 0.0, 0.4209], ["N", 0.6667, 0.3333, 0.4209], ["N", 0.8333, 0.6667, 0.4209], ["N", 0.8333, 0.1667, 0.4209], ["Ga", 0.0, 0.5, 0.3789], ["Ga", 0.1667, 0.8333, 0.3789], ["Ga", 0.0, 0.0, 0.3789], ["Ga", 0.1667, 0.3333, 0.3789], ["Ga", 0.3333, 0.6667, 0.3789], ["Ga", 0.3333, 0.1667, 0.3789], ["Ga", 0.5, 0.5, 0.3789], ["Ga", 0.6667, 0.8333, 0.3789], ["Ga", 0.5, 0.0, 0.3789], ["Ga", 0.6667, 0.3333, 0.3789], ["Ga", 0.8333, 0.6667, 0.3789], ["Ga", 0.8333, 0.1667, 0.3789], ["N", 0.1667, 0.6667, 0.3652], ["N", 0.3333, 1.0, 0.3652], ["N", 0.1667, 0.1667, 0.3652], ["N", 0.3333, 0.5, 0.3652], ["N", 0.5, 0.8333, 0.3652], ["N", 0.5, 0.3333, 0.3652], ["N", 0.6667, 0.6667, 0.3652], ["N", 0.8333, 1.0, 0.3652], ["N", 0.6667, 0.1667, 0.3652], ["N", 0.8333, 0.5, 0.3652], ["N", 0.0, 0.8333, 0.3652], ["N", 1.0, 0.3333, 0.3652], ["H", 0.3333, 1.0, 0.3433], ["H", 0.1667, 0.1667, 0.3433], ["H", 0.3333, 0.5, 0.3433], ["H", 0.5, 0.8333, 0.3433], ["H", 0.6667, 0.6667, 0.3433], ["H", 0.6667, 0.1667, 0.3433], ["H", 0.8333, 0.5, 0.3433], ["H", 0.0, 0.8333, 0.3433], ["H", 1.0, 0.3333, 0.3433], ["Ga", 0.0033, 0.4992, 0.0011], ["Ga", 0.1697, 0.8327, 0.0006], ["Ga", 0.9944, 0.9964, 0.0059], ["Ga", 0.165, 0.3316, 0.0014], ["Ga", 0.3382, 0.6666, 0.0015], ["Ga", 0.3271, 0.1648, 0.0011], ["Ga", 0.498, 0.4905, 0.9971], ["Ga", 0.6761, 0.8343, 0.9989], ["Ga", 0.5019, 0.0043, 0.9983], ["Ga", 0.6663, 0.3288, 0.0004], ["Ga", 0.8371, 0.6645, 0.9955], ["Ga", 0.8287, 0.162, 0.0004], ["N", 0.1687, 0.6656, 0.0148], ["N", 0.3322, 0.9998, 0.0136], ["N", 0.16, 0.1639, 0.0154], ["N", 0.3381, 0.497, 0.014], ["N", 0.5071, 0.837, 0.0118], ["N", 0.4988, 0.3295, 0.0138], ["N", 0.6675, 0.6595, 0.0105], ["N", 0.8325, 1.0, 0.0162], ["N", 0.6659, 0.1647, 0.0149], ["N", 0.8357, 0.5006, 0.0122], ["N", 0.9974, 0.8296, 0.0129], ["N", 0.9951, 0.3306, 0.0141], ["Ga", 0.167, 0.6663, 0.0561], ["Ga", 0.3339, 0.0003, 0.0554], ["Ga", 0.1666, 0.1673, 0.0569], ["Ga", 0.335, 0.4997, 0.0555], ["Ga", 0.5018, 0.835, 0.0547], ["Ga", 0.5001, 0.3336, 0.0554], ["Ga", 0.6666, 0.6648, 0.054], ["Ga", 0.8323, 0.0005, 0.0571], ["Ga", 0.6663, 0.1662, 0.0558], ["Ga", 0.8335, 0.5003, 0.0549], ["Ga", 0.9991, 0.8311, 0.0557], ["Ga", 0.9986, 0.3327, 0.0558], ["N", 0.0, 0.5, 0.0694], ["N", 0.1667, 0.8333, 0.0694], ["N", 0.0, 0.0, 0.0694], ["N", 0.1667, 0.3333, 0.0694], ["N", 0.3333, 0.6667, 0.0694], ["N", 0.3333, 0.1667, 0.0694], ["N", 0.5, 0.5, 0.0694], ["N", 0.6667, 0.8333, 0.0694], ["N", 0.5, 0.0, 0.0694], ["N", 0.6667, 0.3333, 0.0694], ["N", 0.8333, 0.6667, 0.0694], ["N", 0.8333, 0.1667, 0.0694], ["Ga", 0.0, 0.5, 0.1114], ["Ga", 0.1667, 0.8333, 0.1114], ["Ga", 0.0, 0.0, 0.1114], ["Ga", 0.1667, 0.3333, 0.1114], ["Ga", 0.3333, 0.6667, 0.1114], ["Ga", 0.3333, 0.1667, 0.1114], ["Ga", 0.5, 0.5, 0.1114], ["Ga", 0.6667, 0.8333, 0.1114], ["Ga", 0.5, 0.0, 0.1114], ["Ga", 0.6667, 0.3333, 0.1114], ["Ga", 0.8333, 0.6667, 0.1114], ["Ga", 0.8333, 0.1667, 0.1114], ["N", 0.1667, 0.6667, 0.1251], ["N", 0.3333, 1.0, 0.1251], ["N", 0.1667, 0.1667, 0.1251], ["N", 0.3333, 0.5, 0.1251], ["N", 0.5, 0.8333, 0.1251], ["N", 0.5, 0.3333, 0.1251], ["N", 0.6667, 0.6667, 0.1251], ["N", 0.8333, 1.0, 0.1251], ["N", 0.6667, 0.1667, 0.1251], ["N", 0.8333, 0.5, 0.1251], ["N", 0.0, 0.8333, 0.1251], ["N", 1.0, 0.3333, 0.1251], ["Ga", 0.1667, 0.6667, 0.1671], ["Ga", 0.3333, 1.0, 0.1671], ["Ga", 0.1667, 0.1667, 0.1671], ["Ga", 0.3333, 0.5, 0.1671], ["Ga", 0.5, 0.8333, 0.1671], ["Ga", 0.5, 0.3333, 0.1671], ["Ga", 0.6667, 0.6667, 0.1671], ["Ga", 0.8333, 1.0, 0.1671], ["Ga", 0.6667, 0.1667, 0.1671], ["Ga", 0.8333, 0.5, 0.1671], ["Ga", 0.0, 0.8333, 0.1671], ["Ga", 1.0, 0.3333, 0.1671], ["N", 0.0, 0.5, 0.1808], ["N", 0.1667, 0.8333, 0.1808], ["N", 0.0, 0.0, 0.1808], ["N", 0.1667, 0.3333, 0.1808], ["N", 0.3333, 0.6667, 0.1808], ["N", 0.3333, 0.1667, 0.1808], ["N", 0.5, 0.5, 0.1808], ["N", 0.6667, 0.8333, 0.1808], ["N", 0.5, 0.0, 0.1808], ["N", 0.6667, 0.3333, 0.1808], ["N", 0.8333, 0.6667, 0.1808], ["N", 0.8333, 0.1667, 0.1808], ["Ga", 0.0, 0.5, 0.2228], ["Ga", 0.1667, 0.8333, 0.2228], ["Ga", 0.0, 0.0, 0.2228], ["Ga", 0.1667, 0.3333, 0.2228], ["Ga", 0.3333, 0.6667, 0.2228], ["Ga", 0.3333, 0.1667, 0.2228], ["Ga", 0.5, 0.5, 0.2228], ["Ga", 0.6667, 0.8333, 0.2228], ["Ga", 0.5, 0.0, 0.2228], ["Ga", 0.6667, 0.3333, 0.2228], ["Ga", 0.8333, 0.6667, 0.2228], ["Ga", 0.8333, 0.1667, 0.2228], ["N", 0.1667, 0.6667, 0.2365], ["N", 0.3333, 1.0, 0.2365], ["N", 0.1667, 0.1667, 0.2365], ["N", 0.3333, 0.5, 0.2365], ["N", 0.5, 0.8333, 0.2365], ["N", 0.5, 0.3333, 0.2365], ["N", 0.6667, 0.6667, 0.2365], ["N", 0.8333, 1.0, 0.2365], ["N", 0.6667, 0.1667, 0.2365], ["N", 0.8333, 0.5, 0.2365], ["N", 0.0, 0.8333, 0.2365], ["N", 1.0, 0.3333, 0.2365], ["H", 0.3333, 1.0, 0.2584], ["H", 0.1667, 0.1667, 0.2584], ["H", 0.3333, 0.5, 0.2584], ["H", 0.5, 0.8333, 0.2584], ["H", 0.6667, 0.6667, 0.2584], ["H", 0.6667, 0.1667, 0.2584], ["H", 0.8333, 0.5, 0.2584], ["H", 0.0, 0.8333, 0.2584], ["H", 1.0, 0.3333, 0.2584], ["O", 0.6739, 0.0793, 0.6736], ["O", 0.0957, 0.8789, 0.7683], ["O", 0.3786, 0.1226, 0.7763], ["Si", 0.0011, 0.6656, 0.656], ["O", 0.2163, 0.5005, 0.9171], ["O", 0.3669, 0.1541, 0.8385], ["Y", 0.2305, 0.1705, 0.6971], ["Si", 0.3859, 0.3021, 0.942], ["O", 0.9999, 0.5282, 0.6422], ["Si", 0.5962, 0.1584, 0.6571], ["Y", 0.0551, 0.7882, 0.7224], ["O", 0.1502, 0.814, 0.9621], ["Si", 0.9269, 0.9971, 0.8937], ["Si", 0.6764, 0.7325, 0.7331], ["O", 0.1485, 0.3639, 0.9641], ["O", 0.5329, 0.579, 0.7385], ["O", 0.599, 0.7136, 0.846], ["Si", 0.1831, 0.5105, 0.8498], ["Y", 0.684, 0.8448, 0.8041], ["Si", 0.6557, 0.6064, 0.8367], ["O", 0.0847, 0.9392, 0.684], ["O", 0.7986, 0.2626, 0.8678], ["O", 0.7922, 0.3453, 0.7023], ["Si", 0.5284, 0.2893, 0.8379], ["O", 0.4803, 0.8285, 0.8006], ["Si", 0.3163, 0.7188, 0.8012], ["O", 0.7918, 0.1156, 0.9629], ["O", 0.5669, 0.1718, 0.7336], ["O", 0.3375, 0.7395, 0.6383], ["O", 0.9349, 0.0596, 0.9254], ["O", 0.5271, 0.2066, 0.6823], ["Y", 0.5597, 0.8202, 0.8823], ["O", 0.0483, 0.537, 0.9579], ["Si", 0.0597, 0.5394, 0.7696], ["O", 0.7254, 0.6768, 0.8064], ["O", 0.9826, 0.3762, 0.7796], ["O", 0.8445, 0.154, 0.8185], ["O", 0.2947, 0.5686, 0.6791], ["O", 0.8281, 0.7482, 0.7263], ["O", 0.9217, 0.6552, 0.6865], ["O", 0.6497, 0.1745, 0.9136], ["O", 0.8104, 0.101, 0.7324], ["O", 0.4494, 0.2097, 0.9268], ["O", 0.663, 0.3139, 0.9619], ["O", 0.2994, 0.6262, 0.8292], ["Y", 0.3036, 0.106, 0.8822], ["Y", 0.008, 0.4519, 0.6945], ["Si", 0.4661, 0.4312, 0.7226], ["O", 0.6992, 0.299, 0.6396], ["O", 0.7608, 0.6118, 0.8622], ["O", 0.4958, 0.4532, 0.9565], ["Y", 0.9819, 0.7872, 0.8655], ["O", 0.5627, 0.2751, 0.8725], ["Si", 0.0871, 0.7924, 0.7968], ["O", 0.6626, 0.9227, 0.9201], ["O", 0.8767, 0.0249, 0.6844], ["O", 0.3168, 0.3251, 0.9122], ["O", 0.6183, 0.9979, 0.8474], ["O", 0.1265, 0.8231, 0.6389], ["O", 0.5362, 0.439, 0.834], ["O", 0.6431, 0.7841, 0.7027], ["Si", 0.9963, 0.2797, 0.8048], ["Si", 0.9418, 0.1276, 0.7145], ["O", 0.0712, 0.6932, 0.9122], ["O", 0.7086, 0.8863, 0.6427], ["Si", 0.7055, 0.2996, 0.8896], ["O", 0.8539, 0.0501, 0.8698], ["O", 0.2801, 0.1953, 0.9652], ["O", 0.0501, 0.0817, 0.7285], ["O", 0.0282, 0.8399, 0.823], ["Si", 0.3108, 0.7251, 0.6724], ["O", 0.3566, 0.7669, 0.8969], ["Y", 0.5909, 0.9465, 0.7226], ["O", 0.0767, 0.0245, 0.8814], ["Y", 0.1797, 0.1226, 0.7677], ["O", 0.7704, 0.4494, 0.9045], ["O", 0.4902, 0.0359, 0.9604], ["O", 0.3227, 0.6464, 0.963], ["Y", 0.8117, 0.7858, 0.6757], ["O", 0.0799, 0.2059, 0.7939], ["O", 0.8387, 0.8247, 0.8956], ["Si", 0.2055, 0.7353, 0.8891], ["O", 0.1493, 0.6926, 0.6805], ["O", 0.2267, 0.3561, 0.6435], ["O", 0.8636, 0.6713, 0.639], ["O", 0.6017, 0.4153, 0.7174], ["O", 0.0417, 0.5707, 0.7365], ["Si", 0.409, 0.0658, 0.7464], ["O", 0.6688, 0.8316, 0.7578], ["Si", 0.7846, 0.9919, 0.9431], ["Y", 0.4704, 0.0337, 0.8063], ["O", 0.2144, 0.8764, 0.8756], ["O", 0.4793, 0.0419, 0.6371], ["O", 0.8771, 0.6492, 0.955], ["O", 0.0075, 0.6247, 0.7903], ["O", 0.6154, 0.2466, 0.8175], ["O", 0.2791, 0.0309, 0.725], ["O", 0.2299, 0.6128, 0.7755], ["Si", 0.0335, 0.6768, 0.9463], ["O", 0.8793, 0.1677, 0.6374], ["O", 0.2654, 0.4491, 0.8683], ["O", 0.9866, 0.9629, 0.6371], ["O", 0.0495, 0.2814, 0.7016], ["O", 0.1232, 0.5988, 0.8676], ["O", 0.2628, 0.108, 0.644], ["Si", 0.7783, 0.1235, 0.8514], ["O", 0.4387, 0.9436, 0.7567], ["O", 0.7711, 0.8653, 0.9645], ["O", 0.0619, 0.3831, 0.8325], ["O", 0.4146, 0.8435, 0.6934], ["O", 0.3347, 0.299, 0.7375], ["O", 0.2485, 0.8232, 0.8067], ["Si", 0.1888, 0.5114, 0.9504], ["Si", 0.3307, 0.4743, 0.9002], ["Si", 0.121, 0.963, 0.6503], ["O", 0.4933, 0.5567, 0.6424], ["Si", 0.785, 0.0411, 0.6583], ["O", 0.3927, 0.408, 0.6897], ["Y", 0.704, 0.5993, 0.9109], ["Si", 0.5705, 0.1781, 0.9424], ["O", 0.4956, 0.5891, 0.9016], ["Si", 0.6342, 0.2934, 0.7089], ["Si", 0.3534, 0.4787, 0.6621]]}, "definitions": "The barrier for holes is the channel's valence edge less the insulator's, and that for electrons is the insulator's conduction edge less the channel's. By our own rule, the glass's valence edge passes over one filled level for every 20 anions, which in oxides usually puts it 0.2 to 0.7 eV under the highest, and with nitrogen can put it further. Its conduction edge passes over up to as many empty levels that are spread over fewer than ten atoms.", "notes_on_the_results": {"known_limit": "Against 12 measured cases on GaN and SiC, ten of this method's conduction edges were within about 0.8 eV, as often high as low. MgO's was about 3 eV too low, and that of an oxide of Al and Ti 1.5 eV too high. So a change in the barrier for electrons between insulators was no better than predicting none. "}, "run_times": ["r²SCAN and HSE06 on the channel's crystal (4 atoms): 11 s on 16 vCPUs (Intel Xeon).", "melt, quench and vibrations of the glass with PET-MAD, 6 runs (114 atoms): 1,018 to 1,078 s each on 4 vCPUs (Intel Xeon).", "r²SCAN relaxation of the glass in the DFT code, 6 runs (114 atoms): 362 to 572 s each on 16 vCPUs (AMD EPYC, Intel Xeon).", "levels of the glass in the DFT code, once with HSE06 and twice with dielectric-dependent PBE0, 6 runs (114 atoms): 192 to 746 s each on 16 vCPUs (AMD EPYC, Intel Xeon).", "melt and quench of the insulator on the channel with PET-MAD, 10 runs (291 atoms): 843 to 1,923 s each on 16 vCPUs (AMD EPYC, Intel Xeon).", "r²SCAN relaxation of the stack in the DFT code, 10 runs (381 atoms): 262 to 551 s each on 16 vCPUs (AMD EPYC, Intel Xeon)."]}